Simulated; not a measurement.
{"material": "amorphous Ta₄₂Ti₂₇Zr₂₁Hf₁₀ oxide", "nominal_atomic_percent": {"Hf": 3.12, "O": 68.85, "Ta": 13.08, "Ti": 8.41, "Zr": 6.54}, "how_its_cells_were_made": "The learned potential PET-MAD-S 1.6 cooled 6 melts of about 100 atoms (starting temperature 4000 to 4400 K) at 88 to 98 K/ps, with its pressure corrected to DFT's, to 45% of their starting temperature, and then to 300 K in a few ps. VASP, in r²SCAN+rVV10 without spin, then relaxed each glass's atoms and volume at 0 K. Springs kept the hot anions from pairing. So fast a quench leaves more disorder than a real glass has, and the composition may really crystallise or unmix.", "cell": "Number 3 of 6. One cell's values scatter about the glass's.", "atoms_in_the_cell": {"Hf": 3, "O": 71, "Ta": 14, "Ti": 8, "Zr": 7}, "structure": {"method": "A learned potential's quench, last relaxed in r²SCAN+rVV10 by our DFT code.", "cubic_cell_side_angstrom": 11.017, "positions_angstrom": {"Hf": [[7.34, 0.06, 1.94], [1.87, 1.18, 11.01], [6.97, 5.56, 9.94]], "O": [[5.91, 9.79, 8.56], [9.1, 10.01, 2.56], [3.58, 9.64, 2.87], [8.92, 5.65, 10.52], [0.2, 7.03, 7.15], [5.33, 6.7, 10.73], [7.34, 7.77, 10.39], [3.62, 5.0, 3.24], [6.92, 10.06, 0.14], [1.5, 5.62, 5.0], [4.47, 3.35, 1.5], [3.91, 0.16, 5.29], [1.93, 5.14, 8.76], [5.56, 9.28, 5.36], [9.1, 10.31, 10.01], [8.32, 10.67, 7.8], [6.09, 1.22, 9.45], [0.98, 10.58, 1.24], [2.73, 1.49, 1.99], [0.08, 11.0, 7.85], [3.86, 0.46, 7.89], [9.36, 7.99, 5.26], [0.37, 8.73, 3.56], [3.1, 7.2, 9.52], [1.75, 1.97, 8.98], [4.84, 4.9, 5.82], [1.7, 2.83, 4.22], [6.56, 6.82, 4.56], [9.47, 4.78, 4.49], [8.57, 5.86, 7.02], [2.69, 5.29, 0.77], [9.06, 3.63, 1.74], [6.08, 5.66, 8.01], [7.44, 3.4, 6.4], [0.53, 4.45, 2.68], [4.32, 2.37, 4.25], [10.0, 8.59, 0.61], [6.53, 1.89, 1.05], [8.97, 0.86, 1.04], [2.12, 9.19, 7.48], [2.84, 3.57, 6.98], [6.5, 9.12, 2.45], [10.72, 3.76, 9.45], [10.57, 10.87, 5.22], [2.52, 10.63, 9.76], [4.01, 1.47, 10.64], [3.75, 7.49, 4.39], [8.85, 2.08, 8.3], [5.07, 7.23, 2.08], [0.71, 7.62, 9.65], [6.95, 4.1, 3.8], [0.23, 6.03, 0.39], [10.27, 2.36, 4.22], [7.66, 1.66, 3.38], [1.87, 1.17, 6.39], [6.25, 0.96, 6.64], [7.03, 3.52, 9.45], [6.46, 4.55, 0.62], [10.93, 0.79, 10.41], [1.18, 3.01, 0.59], [5.14, 3.01, 7.73], [5.44, 0.52, 2.8], [2.1, 7.96, 1.26], [1.68, 0.06, 3.79], [3.17, 6.49, 6.9], [9.31, 8.01, 8.85], [4.49, 4.3, 10.02], [0.18, 3.58, 6.5], [7.99, 10.28, 4.98], [4.47, 9.42, 10.92], [7.53, 8.45, 7.26]], "Ta": [[8.71, 3.26, 3.49], [6.87, 10.18, 6.43], [1.72, 9.34, 2.45], [3.67, 0.49, 3.53], [1.85, 7.42, 8.0], [4.59, 10.93, 9.55], [7.75, 9.25, 9.15], [9.71, 9.53, 4.28], [3.38, 5.79, 4.98], [5.84, 8.42, 0.6], [0.27, 4.23, 4.62], [5.51, 8.13, 3.87], [1.08, 3.56, 8.18], [5.63, 2.77, 10.65]], "Ti": [[9.74, 0.63, 8.82], [0.78, 1.19, 4.92], [10.07, 10.57, 0.62], [7.06, 2.36, 7.82], [9.38, 7.39, 7.02], [1.89, 10.99, 7.97], [1.97, 6.75, 10.89], [10.04, 7.26, 10.49]], "Zr": [[4.12, 4.84, 8.07], [5.8, 2.66, 2.94], [4.03, 1.93, 6.39], [4.64, 5.41, 1.17], [2.32, 3.51, 2.27], [10.48, 4.22, 0.38], [6.9, 5.26, 6.04]]}}, "density": {"method": "The volume that VASP's r²SCAN+rVV10 gave after the learned potential's quench.", "known_error": "It was 4% from the measured density (root mean square) in 45 oxide glasses and dense films.", "g_per_cm3": 6.49}, "thermal_conductivity": {"method": "Calculated by the harmonic theory of Allen and Feldman, in r²SCAN+rVV10 without spin, by our plane-wave PAW DFT code. That relaxed the cell's atoms again at its volume, to 0.003 eV/Å, and found its force constants by perturbation theory, at 500 eV and Γ. They were interpolated to 4×4×4 wavevectors, with the long-ranged forces of the Born charges. A mode's diffusivity sums its couplings to the others by the heat flux, and we gave that sum's delta function a Gaussian's standard deviation of 1.1 meV, which is four spacings of the lower half of the modes. The modes have Bose–Einstein statistics, and the structure is frozen at every temperature. Anharmonicity, the long free paths of sound waves, any electrons' heat and a film's interfaces are left out.", "known_error": "It usually reads low, and it failed its check on films. For about 55 bulk oxide glasses at room temperature, it gave a median 0.8 of the measured value, and 0.65 to 1.1 for eight in ten. About a quarter of those were measured as diffusivities, which we multiplied by our own heat capacities. For 19 oxide and nitride films the median was 0.8 too, but that range was 0.5 to 1.6, and it predicted the changes between one laboratory's films no better than assuming none. In–Zn and In–Ga–Zn oxides read 0.45 to 0.75, and no oxide of Hf or Zr could be checked. Other temperatures are nearly unchecked, and the cold values can be much lower still, as Si₃N₄'s was at 100 K.", "at_300_k_w_per_m_k": 0.757, "along_x_y_and_z_at_300_k_w_per_m_k": [0.784, 0.723, 0.763], "by_temperature_w_per_m_k": {"100 K": 0.361, "150 K": 0.505, "200 K": 0.614, "250 K": 0.696, "300 K": 0.757, "400 K": 0.836, "500 K": 0.882, "600 K": 0.91}}, "dielectric_response": {"method": "Perturbation theory in r²SCAN+rVV10 by our DFT code, on a shifted 2×2×2 mesh, with the ions' part from the harmonic modes at Γ. One soft mode can dominate that part in a cell.", "known_error": "These weren't themselves checked against measurements. In 356 oxide cells both constants were a median 2% above those of a method in VASP, whose static constant erred by about 25% against measured oxides. That one was 1.6 to 1.8 times too high for five of nine films with much La or Zr, and only 0.4 to 0.6 of the four highest measured constants, those of Nb₂O₅, SrTa₂O₆, LaLuO₃ and a bismuth borate.", "electronic_dielectric_constant": 4.55, "static_dielectric_constant": 21.3, "mean_born_charges_e": {"Hf": 5.39, "O": -2.49, "Ta": 5.95, "Ti": 5.05, "Zr": 5.29}}, "run_times": ["r²SCAN+rVV10 relaxation, perturbation theory with a field and Allen–Feldman sums in our DFT code (103 atoms): 673 s on 16 vCPUs (AMD EPYC)."]}